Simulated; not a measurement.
{"formula": "RbCuPtSe3", "space_group": "P2_1/m", "property": "Bader charges", "method": {"name": "r²SCAN+rVV10, with Bader's analysis of the density", "program": "our DFT code", "known_error": "In our tests on over 100 crystals, our DFT code's and VASP's mean charges of an element differed by 0.01 e in the median, and by about 0.3 e at most, in perchlorates, where our DFT code's match a calculation with all the electrons."}, "notes": ["Sites are numbered by element in the order of the structure's list, and are given only where an element's atoms differ by 0.05 e or more.", "A Bader charge is not an oxidation state: in a salt it's usually smaller, and in an alloy it also counts how the atoms share the space.", "Our own script averages the atoms' charges, and gives any maximum of the density on a bond between two like atoms of a non-metal or metalloid to those atoms.", "Electrons between the atoms, as in an electride, count as an atom's unless the density has a maximum there.", "The values leave out spin–orbit coupling.", "The remaining notes are on the crystal's structure and ground state.", "r²SCAN+rVV10 puts Cu's and Ag's filled d levels too high, so such a compound's gap is typically 0.6 to 1.1 eV too narrow, and can close."], "structure": {"cell": {"a": 7.96, "b": 3.892, "c": 10.046, "beta": 111.33}, "sites": [["Rb", "2e", 0.2452, 0.25, 0.1978], ["Cu", "2e", 0.4334, 0.25, 0.9191], ["Pt", "2e", 0.836, 0.25, 0.35], ["Se", "2e", 0.3753, 0.25, 0.6623], ["Se", "2e", 0.7545, 0.25, 0.0812], ["Se", "2e", 0.9483, 0.25, 0.6171]], "relaxed_in": "r²SCAN+rVV10", "starting_structure": "a calculated one from the Open Quantum Materials Database"}, "values": {"mean_charges_e": {"Rb": 0.79, "Cu": 0.35, "Pt": 0.21, "Se": -0.45}, "charges_of_unlike_sites_e": {"Se1": -0.45, "Se2": -0.67, "Se3": -0.23}, "mean_basin_volumes_Å3": {"Rb": 27.3, "Cu": 13.3, "Pt": 17.9, "Se": 28.8}}, "ground_state": {"method": "r²SCAN+rVV10", "program": "our DFT code", "energy_above_hull_meV_per_atom": 45, "magnetic_order": "none"}, "run_times": {"this_property": ["Our DFT code, r²SCAN+rVV10 single point with Bader charges (12 atoms, 320 k-points): 34 s on 16 vCPUs (Intel Xeon)."]}}